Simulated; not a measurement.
{"material": "amorphous Al₅₅Si₃₂Ti₁₃ oxide", "family": "silicate glasses and oxynitrides", "design": {"base": "Al", "second": "Si", "second_percent": 32, "third": "Ti", "third_percent": 13, "fourth": null, "fourth_percent": 0, "nitrogen": 0}, "nominal_atomic_percent": {"Al": 20.18, "O": 63.3, "Si": 11.74, "Ti": 4.77}, "method": "One cell of this glass, which learned potentials quenched from the melt and DFT then relaxed. One cell's values scatter about the glass's. Springs kept the hot anions from pairing. So fast a quench leaves more disorder than a real glass has, and the composition may really crystallise or unmix. VASP then calculated the cells in r²SCAN+rVV10 at one k-point, without spin. A cell counts as relaxed if no force is over 0.15 eV/Å. A learned potential proposes how the ions follow a strain or a field, and directions in which it slides are pinned. That can leave one cell's modulus a fifth too high. The moduli are Voigt's averages, an upper bound. Neighbours are counted within 1.32 times the cation's usual distance to its three nearest anions, and their means are over the cations. The mean bond length averages each kind of bond's median. The formation energy is from the elements' crystals and molecules, whose runs had their own cutoff and k-meshes, with no correction. The electrons' responses are plain r²SCAN's. The spectrum is of independent electrons on a finer mesh, with the empty bands raised by HSE06's shift. Tauc's line is fitted where α is 30,000 to 100,000 per cm, and no gap is given where it ends well below the cells' lowest transitions. The index is at 633 nm, from ε∞ in a finite field, with that spectrum's dispersion.", "check_against_measurements": {"summary": "Against measurements on dense films and bulk glasses of oxides and oxynitrides, this method's mean error, and its root-mean-square error in a change, were: density 1% low and 5% (45 cases); Young's modulus 18% low and 21% (29 cases); index 1% high and 3% (34 cases); dielectric constant κ 3% low and 37% (76 cases); Tauc gap 13% low and 23% (31 cases, and 1 with no value). Over amorphous materials of all sorts, they were 1% high and 2% for 50 bond lengths, and 1% high and 13% for 53 coordination numbers. No formation energy or thermal conductivity was compared.", "properties": {"density": {"bar": "met", "least_change_taken_as_resolved": "12%"}, "Young's modulus": {"bar": "missed, with an error in a change of 21% (23% among films), against a bar of 11% and 64% for predicting no change", "least_change_taken_as_resolved": "26%"}, "refractive index": {"bar": "missed, with an error in a change of 4.1% among films, against a bar of 3.5% and 19% for predicting no change", "least_change_taken_as_resolved": "7%"}, "dielectric constant κ": {"bar": "missed, with an error in a change of 37% (45% among films), against a bar of 15% and 90% for predicting no change", "least_change_taken_as_resolved": "45%"}, "Tauc gap": {"bar": "missed, with an error in a change of 23%, against a bar of 9% and 39% for predicting no change", "least_change_taken_as_resolved": "26%"}, "mean bond length": {"bar": "missed, with an error in a change of 2.7% among films, against a bar of 2% and 22% for predicting no change", "least_change_taken_as_resolved": "4%"}, "mean coordination number": {"bar": "missed, with an error in a change of 13% (15% among films), against a bar of 10% and 69% for predicting no change", "least_change_taken_as_resolved": "17%"}}}, "atoms_in_the_cell": {"Al": 20, "O": 64, "Si": 12, "Ti": 5}, "density_g_per_cm3": 3.087, "youngs_modulus_gpa": 109.933, "mean_coordination": 4.541, "mean_bond_length_angstrom": 1.779, "formation_energy_ev_per_atom": -3.104, "bulk_modulus_gpa": 76.412, "shear_modulus_gpa": 43.617, "failures": [], "structure_from_the_learned_potential": {"cubic_cell_side_angstrom": 10.503, "positions_angstrom": {"Al": [[2.531, 6.496, 1.73], [6.267, 6.84, 8.28], [5.415, 3.644, 8.402], [9.668, 6.244, 0.118], [3.694, 5.808, 9.394], [8.834, 2.711, 6.691], [8.491, 3.579, 9.735], [1.859, 6.851, 6.954], [4.302, 8.345, 7.177], [6.566, 2.753, 1.01], [9.251, 9.793, 3.506], [2.071, 10.061, 7.352], [8.119, 2.294, 3.885], [6.906, 7.786, 5.189], [9.42, 8.392, 7.453], [1.69, 0.997, 9.961], [5.24, 1.438, 2.933], [7.122, 4.701, 5.97], [2.134, 3.14, 8.359], [1.569, 4.138, 0.698]], "O": [[9.145, 7.606, 1.137], [7.503, 3.016, 5.407], [9.02, 5.923, 3.106], [5.373, 10.311, 3.418], [1.495, 3.261, 2.204], [1.536, 2.91, 9.991], [4.311, 9.606, 1.046], [9.152, 2.489, 8.467], [8.091, 8.374, 3.506], [8.712, 4.519, 6.794], [10.308, 0.7, 10.174], [5.182, 1.571, 1.072], [4.436, 7.072, 8.369], [6.912, 5.998, 4.806], [8.205, 8.917, 5.993], [8.416, 2.358, 0.625], [8.701, 9.607, 8.614], [2.27, 3.538, 4.963], [2.749, 5.958, 5.806], [1.786, 7.715, 0.745], [4.101, 10.101, 7.473], [8.257, 6.88, 7.799], [3.502, 0.987, 9.577], [6.782, 6.73, 1.88], [2.074, 6.635, 8.79], [2.743, 9.293, 3.55], [9.383, 3.235, 3.171], [1.433, 1.294, 8.133], [5.941, 7.85, 6.687], [2.47, 0.993, 1.217], [5.155, 2.186, 7.482], [6.624, 3.275, 9.707], [0.108, 7.073, 6.808], [6.167, 4.979, 7.443], [8.534, 0.93, 6.878], [1.138, 4.161, 7.292], [2.923, 5.268, 0.477], [10.346, 2.411, 5.847], [5.985, 4.377, 1.655], [4.373, 4.92, 4.08], [7.76, 10.342, 0.325], [0.146, 4.864, 4.926], [0.199, 9.339, 4.297], [3.673, 4.129, 8.624], [1.252, 1.018, 3.497], [1.975, 5.666, 3.215], [5.572, 5.789, 9.948], [6.778, 2.228, 2.791], [2.596, 8.386, 6.763], [0.271, 5.255, 1.16], [0.15, 9.754, 7.258], [2.131, 0.22, 5.735], [5.456, 7.848, 4.097], [9.808, 4.864, 9.309], [10.333, 7.47, 9.398], [8.062, 5.22, 0.228], [8.235, 0.52, 4.407], [3.705, 2.106, 3.232], [6.282, 0.168, 8.782], [4.146, 7.006, 2.259], [1.801, 9.424, 9.221], [9.453, 0.349, 2.163], [6.713, 8.128, 9.489], [6.179, 0.186, 6.127]], "Si": [[1.396, 7.912, 9.706], [4.004, 0.581, 0.517], [1.581, 10.177, 4.361], [7.287, 9.595, 9.465], [7.738, 10.488, 5.874], [5.369, 0.611, 7.518], [9.011, 0.795, 0.724], [6.544, 5.542, 0.697], [8.325, 7.192, 2.411], [2.24, 1.902, 2.64], [0.84, 3.654, 5.747], [2.798, 5.038, 4.512]], "Ti": [[9.937, 0.651, 8.214], [10.355, 4.704, 3.098], [4.348, 8.982, 2.846], [9.674, 5.725, 7.719], [5.432, 6.151, 3.334]]}}, "structure_relaxed_by_dft": {"cubic_cell_side_angstrom": 10.48, "positions_angstrom": {"Al": [[2.515, 6.486, 1.737], [6.244, 6.829, 8.251], [5.396, 3.651, 8.395], [9.646, 6.24, 0.118], [3.675, 5.808, 9.378], [8.803, 2.697, 6.689], [8.47, 3.579, 9.717], [1.857, 6.84, 6.94], [4.291, 8.339, 7.158], [6.55, 2.758, 1.021], [9.24, 9.765, 3.501], [2.069, 10.052, 7.32], [8.118, 2.284, 3.876], [6.887, 7.766, 5.173], [9.401, 8.368, 7.432], [1.693, 0.965, 9.939], [5.248, 1.409, 2.94], [7.096, 4.683, 5.963], [2.135, 3.116, 8.349], [1.554, 4.123, 0.695]], "O": [[9.135, 7.609, 1.132], [7.486, 3.004, 5.395], [8.994, 5.918, 3.097], [5.417, 10.255, 3.397], [1.511, 3.257, 2.204], [1.527, 2.888, 9.975], [4.317, 9.568, 1.021], [9.115, 2.469, 8.465], [8.065, 8.366, 3.504], [8.67, 4.495, 6.814], [10.286, 0.696, 10.15], [5.182, 1.564, 1.078], [4.413, 7.071, 8.354], [6.9, 5.978, 4.8], [8.188, 8.891, 5.98], [8.404, 2.366, 0.633], [8.683, 9.582, 8.591], [2.253, 3.522, 4.949], [2.755, 5.934, 5.81], [1.764, 7.708, 0.762], [4.08, 10.093, 7.45], [8.24, 6.858, 7.774], [3.512, 1.005, 9.543], [6.765, 6.744, 1.865], [2.056, 6.639, 8.774], [2.758, 9.273, 3.528], [9.382, 3.222, 3.161], [1.434, 1.292, 8.109], [5.925, 7.845, 6.67], [2.477, 0.978, 1.206], [5.155, 2.203, 7.455], [6.603, 3.282, 9.697], [0.108, 7.06, 6.789], [6.143, 4.986, 7.432], [8.515, 0.917, 6.868], [1.131, 4.136, 7.289], [2.897, 5.266, 0.474], [10.312, 2.389, 5.844], [5.977, 4.392, 1.668], [4.36, 4.884, 4.06], [7.732, 10.332, 0.323], [0.126, 4.857, 4.938], [0.211, 9.287, 4.279], [3.656, 4.123, 8.614], [1.237, 1.005, 3.472], [1.955, 5.663, 3.223], [5.533, 5.776, 9.93], [6.772, 2.232, 2.79], [2.584, 8.377, 6.747], [0.266, 5.248, 1.163], [0.155, 9.729, 7.239], [2.128, 0.234, 5.708], [5.442, 7.811, 4.079], [9.797, 4.848, 9.291], [10.3, 7.468, 9.369], [8.041, 5.232, 0.211], [8.235, 0.519, 4.398], [3.707, 2.065, 3.24], [6.268, 0.166, 8.747], [4.141, 6.97, 2.245], [1.794, 9.436, 9.222], [9.434, 0.342, 2.159], [6.701, 8.099, 9.476], [6.158, 0.197, 6.094]], "Si": [[1.384, 7.916, 9.697], [4.012, 0.576, 0.503], [1.584, 10.145, 4.339], [7.27, 9.573, 9.442], [7.718, 10.46, 5.855], [5.351, 0.624, 7.488], [8.992, 0.8, 0.724], [6.524, 5.555, 0.69], [8.305, 7.191, 2.402], [2.245, 1.887, 2.632], [0.828, 3.636, 5.741], [2.792, 5.022, 4.507]], "Ti": [[9.919, 0.646, 8.192], [10.331, 4.703, 3.102], [4.362, 8.947, 2.819], [9.665, 5.705, 7.701], [5.424, 6.11, 3.319]]}}, "run_times": ["melt and quench on the learned potential PET-MAD-S 1.6 (with VASP's single points, to correct its pressure), 6 runs (98 to 101 atoms): 5,564 to 8,559 s each on 4 vCPUs (AMD EPYC, Intel Xeon).", "r²SCAN+rVV10 relaxation in VASP, 6 runs (98 to 101 atoms): 203 to 602 s each on 16 vCPUs (AMD EPYC, Intel Xeon).", "r²SCAN response to a field in VASP, 4 runs (98 to 101 atoms): 865 to 1,638 s each on 16 vCPUs (AMD EPYC, Intel Xeon).", "r²SCAN+rVV10 force constants in VASP, 4 runs (98 to 101 atoms): 443 to 743 s each on 16 vCPUs (AMD EPYC, Intel Xeon).", "r²SCAN+rVV10 elastic constants in VASP, 6 runs (98 to 101 atoms): 613 to 1,059 s each on 16 vCPUs (AMD EPYC, Intel Xeon).", "HSE06 levels in VASP, 4 runs (98 to 101 atoms): 89 to 204 s each on 16 vCPUs (AMD EPYC).", "r²SCAN optical spectrum in VASP, 4 runs (98 to 101 atoms): 478 to 765 s each on 16 vCPUs (AMD EPYC, Intel Xeon).", "r²SCAN response to a field in VASP (again, by damped steps, as the Born charges had missed their sum rule) (98 atoms): 1,189 s on 16 vCPUs (Intel Xeon)."]}